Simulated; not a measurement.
{"material": "amorphous Si₅₇Sr₃₅Al₈ oxynitride with 36% N", "nominal_atomic_percent": {"Al": 3.38, "N": 20.77, "O": 36.93, "Si": 24.11, "Sr": 14.8}, "how_its_cells_were_made": "The learned potential PET-MAD-S 1.6 cooled 6 melts of about 101 atoms (starting temperature 3800 to 4300 K) at 83 to 94 K/ps, with its pressure corrected to DFT's, to 45% of their starting temperature, and then to 300 K in a few ps. VASP, in r²SCAN+rVV10 without spin, then relaxed each glass's atoms and volume at 0 K. Springs kept the hot anions from pairing. So fast a quench leaves more disorder than a real glass has, and the composition may really crystallise or unmix.", "cell": "Number 4 of 6. One cell's values scatter about the glass's.", "atoms_in_the_cell": {"Al": 4, "N": 20, "O": 36, "Si": 23, "Sr": 14}, "structure": {"method": "A learned potential's quench, last relaxed in r²SCAN+rVV10 by our DFT code.", "cubic_cell_side_angstrom": 11.228, "positions_angstrom": {"Al": [[9.11, 5.33, 0.07], [1.31, 0.23, 2.79], [8.88, 9.85, 10.6], [1.81, 7.18, 1.84]], "N": [[7.54, 7.19, 7.4], [7.74, 3.24, 3.81], [8.57, 0.47, 3.58], [10.42, 4.04, 3.66], [3.58, 6.42, 8.86], [1.64, 3.45, 3.6], [4.9, 10.22, 3.02], [11.02, 10.58, 2.13], [6.99, 9.62, 4.71], [2.53, 5.93, 0.59], [2.34, 1.36, 1.74], [0.83, 3.85, 1.22], [10.92, 5.43, 10.57], [3.59, 4.09, 7.75], [8.2, 6.11, 9.95], [3.11, 8.0, 2.66], [8.32, 8.98, 9.17], [8.42, 5.27, 1.84], [0.12, 1.1, 3.97], [1.44, 0.67, 10.43]], "O": [[10.77, 10.08, 10.58], [8.46, 3.72, 10.71], [2.07, 4.06, 10.03], [4.55, 9.06, 5.62], [4.02, 9.75, 8.97], [5.79, 0.48, 8.77], [10.15, 7.06, 8.34], [0.19, 3.0, 5.98], [6.5, 5.66, 3.69], [5.06, 0.35, 5.43], [9.47, 4.45, 8.33], [5.23, 3.49, 4.82], [9.85, 10.0, 4.71], [9.05, 2.52, 1.92], [5.19, 6.08, 6.58], [1.01, 9.86, 8.36], [10.67, 0.74, 8.64], [6.55, 4.91, 8.48], [0.72, 8.21, 0.85], [9.28, 8.9, 0.87], [3.61, 3.65, 1.72], [5.43, 5.45, 1.37], [4.51, 4.46, 10.55], [6.51, 1.44, 2.03], [8.36, 0.01, 6.46], [0.69, 5.13, 7.99], [7.58, 2.74, 8.61], [3.33, 0.93, 8.02], [2.84, 10.2, 1.06], [0.79, 6.16, 2.91], [2.38, 10.48, 3.72], [7.32, 4.71, 6.0], [6.78, 7.51, 1.57], [2.73, 6.3, 6.06], [8.3, 0.13, 11.18], [4.09, 0.71, 10.7]], "Si": [[7.99, 4.27, 9.17], [6.72, 5.8, 7.1], [7.83, 1.81, 2.83], [3.69, 5.76, 7.24], [2.13, 2.98, 2.0], [4.25, 0.13, 9.11], [0.54, 4.59, 2.77], [5.37, 10.13, 4.66], [0.49, 10.99, 9.43], [3.38, 9.62, 2.62], [2.67, 0.44, 0.3], [0.25, 2.72, 4.4], [8.94, 3.96, 2.81], [3.43, 4.76, 9.3], [8.25, 10.63, 4.96], [3.98, 4.95, 0.81], [1.22, 4.92, 11.15], [10.2, 11.15, 3.52], [10.65, 5.54, 8.84], [6.61, 4.25, 4.59], [8.5, 7.35, 8.79], [6.87, 6.03, 2.11], [10.83, 9.36, 0.95]], "Sr": [[7.14, 9.82, 2.05], [6.6, 1.74, 10.71], [10.18, 1.74, 11.16], [2.29, 8.29, 9.9], [9.25, 2.17, 7.08], [0.55, 5.59, 5.74], [6.4, 9.59, 7.47], [5.38, 2.37, 7.12], [1.56, 2.63, 8.08], [5.85, 6.85, 10.29], [10.01, 9.55, 7.32], [4.53, 1.6, 3.4], [2.8, 10.37, 6.42], [4.44, 7.01, 4.4]]}}, "density": {"method": "The volume that VASP's r²SCAN+rVV10 gave after the learned potential's quench.", "known_error": "It was 4% from the measured density (root mean square) in 45 oxide glasses and dense films.", "g_per_cm3": 3.33}, "thermal_conductivity": {"method": "Calculated by the harmonic theory of Allen and Feldman, in r²SCAN+rVV10 without spin, by our plane-wave PAW DFT code. That relaxed the cell's atoms again at its volume, to 0.003 eV/Å, and found its force constants by perturbation theory, at 500 eV and Γ. They were interpolated to 4×4×4 wavevectors, with the long-ranged forces of the Born charges. A mode's diffusivity sums its couplings to the others by the heat flux, and we gave that sum's delta function a Gaussian's standard deviation of 1.4 meV, which is four spacings of the lower half of the modes. The modes have Bose–Einstein statistics, and the structure is frozen at every temperature. Anharmonicity, the long free paths of sound waves, any electrons' heat and a film's interfaces are left out.", "known_error": "It usually reads low, and it failed its check on films. For about 55 bulk oxide glasses at room temperature, it gave a median 0.8 of the measured value, and 0.65 to 1.1 for eight in ten. About a quarter of those were measured as diffusivities, which we multiplied by our own heat capacities. For 19 oxide and nitride films the median was 0.8 too, but that range was 0.5 to 1.6, and it predicted the changes between one laboratory's films no better than assuming none. In–Zn and In–Ga–Zn oxides read 0.45 to 0.75, and no oxide of Hf or Zr could be checked. Other temperatures are nearly unchecked, and the cold values can be much lower still, as Si₃N₄'s was at 100 K.", "at_300_k_w_per_m_k": 0.612, "along_x_y_and_z_at_300_k_w_per_m_k": [0.675, 0.576, 0.585], "by_temperature_w_per_m_k": {"100 K": 0.322, "150 K": 0.431, "200 K": 0.509, "250 K": 0.568, "300 K": 0.612, "400 K": 0.674, "500 K": 0.712, "600 K": 0.736}}, "dielectric_response": {"method": "Perturbation theory in r²SCAN+rVV10 by our DFT code, on a shifted 2×2×2 mesh, with the ions' part from the harmonic modes at Γ. One soft mode can dominate that part in a cell.", "known_error": "These weren't themselves checked against measurements. In 356 oxide cells both constants were a median 2% above those of a method in VASP, whose static constant erred by about 25% against measured oxides. That one was 1.6 to 1.8 times too high for five of nine films with much La or Zr, and only 0.4 to 0.6 of the four highest measured constants, those of Nb₂O₅, SrTa₂O₆, LaLuO₃ and a bismuth borate.", "electronic_dielectric_constant": 2.99, "static_dielectric_constant": 8.5, "mean_born_charges_e": {"Al": 2.45, "N": -2.16, "O": -1.89, "Si": 2.93, "Sr": 2.44}}, "run_times": ["r²SCAN+rVV10 relaxation, perturbation theory with a field and Allen–Feldman sums in our DFT code (97 atoms): 373 s on 16 vCPUs (AMD EPYC)."]}